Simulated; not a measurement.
{"formula": "Cs4Pm3TbSe8", "space_group": "R-3m", "property": "effective masses", "method": {"name": "r²SCAN+rVV10 without spin–orbit coupling or phonons, as the bare bands' conductivity masses, averaged over each edge's carriers at 300 K", "program": "Our DFT code and BoltzTraP2 26.3.1", "known_error": "We have no test with 4f electrons in the core, and in our tests against HSE06 with spin–orbit coupling, r²SCAN's mean masses were 8% off for the electrons of 12 semiconductors and 13% off for the holes of nine, which were mostly too light."}, "notes": ["A carrier's mass is the harmonic mean over directions.", "The distance to the next band is the least at one k-point, among the states within 0.1 eV of the edge.", "Real 4f levels, which are left out, can lie within the gap, and then take the place of a band edge.", "Spin–orbit coupling splits a degenerate valence top, and can make the holes' density-of-states mass lighter.", "The calculated cell is nearly 4 copies of a smaller one. That folds the bands, so the next band can be the same one, brought from another wavevector.", "The remaining notes are on the crystal's structure and ground state.", "Pm and Tb are calculated as trivalent, with their 4f electrons held in the core, so those moments and levels are left out. Their PAW files are pslibrary's, regenerated with an added f projector that was set by agreement with VASP.", "The gap in r²SCAN+rVV10 is usually too narrow, but the 4f levels that are left out, above all Pr's and Tb's, can really lie inside a wide gap, and make the real one narrower still."], "values": {"electron_mass_mₑ": 0.5, "electron_masses_by_direction_mₑ": {"in the ab plane": 0.46, "along c": 0.61}, "electron_density_of_states_mass_mₑ": 1.0, "effective_density_of_conduction_states_at_300_K_per_cm3": 2.7e+19, "distance_to_the_next_conduction_band_eV": 0.0, "hole_mass_mₑ": 0.75, "hole_masses_by_direction_mₑ": {"in the ab plane": 0.54, "along c": 3.5}, "hole_density_of_states_mass_mₑ": 1.5, "effective_density_of_valence_states_at_300_K_per_cm3": 4.7e+19, "distance_to_the_next_valence_band_eV": 0.0}, "structure": {"cell": {"a": 8.588, "c": 25.005}, "sites": [["Cs", "3a", 0, 0, 0], ["Cs", "9e", 0.5, 0, 0], ["Pm", "9d", 0.5, 0, 0.5], ["Tb", "3b", 0, 0, 0.5], ["Se", "6c", 0, 0, 0.2306], ["Se", "18h", 0.1641, 0.8359, 0.5632]], "relaxed_in": "r²SCAN+rVV10", "starting_structure": "a calculated one from the Alexandria database"}, "ground_state": {"method": "r²SCAN+rVV10", "program": "our DFT code", "energy_above_hull_meV_per_atom": 2, "magnetic_order_without_4f_moments": "none"}, "notes_on_the_results": {"notes": ["Two bands meet at the valence top, to within 5 meV."]}, "run_times": {"this_property": ["Our DFT code, r²SCAN+rVV10 single point with band energies, 6 runs (16 atoms, 25 k-points): from 5 s (bands at 17 k-points) to 60 s (bands at 320 k-points) on 16 vCPUs, summing to 3.2 min.", "BoltzTraP2, band interpolation and Boltzmann transport (16 atoms, 7 bands, 580 irreducible k-points): 8 s on 4 vCPUs (Intel Xeon).", "Together these used 52 vCPU-minutes."]}}